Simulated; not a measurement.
{"series": "Adatoms on Co(0001) under 3% of biaxial tension", "what_changes": "the adatom", "about": "These values are gathered from the members' own records, and the series may have further members that aren't given here. A pair of members is compared in the methods that have both. The methods disagree on it if two put it in opposite orders, each by more than any stated margin, and it's otherwise too close to tell if one is within that margin. Signs are counted likewise. A percentage is null where the mean size is within the margin. Agreement between methods doesn't show that they're right.", "quantities": [{"quantity": "barrier for hopping, in the easiest direction, in eV", "methods_and_checks": ["Plane-wave PAW in the DFT code. Sites and paths were searched on a learned potential that was corrected to each member's first method, and were converged in every semilocal one, while any hybrid's values are single points. A barrier for hopping is the highest saddle on the lowest route that was found from the adatom's lowest site to a copy of it, less that site's energy. On flat faces, mostly of metals, r²SCAN+rVV10's barriers have a median error of 26% against 87 measurements, which misses our mark of 20%. No strained, capped, alloyed or partly covered metal was among them."], "members": [{"member": "Al", "note": "Its own record lists a doubt.", "RPBE": 0.034, "r²SCAN+rVV10": 0.153}, {"member": "Ti", "RPBE": 0.203, "r²SCAN+rVV10": 0.151}, {"member": "Co", "RPBE": 0.138, "r²SCAN+rVV10": 0.056}, {"member": "Ni", "RPBE": 0.153, "r²SCAN+rVV10": 0.056}, {"member": "Cu", "RPBE": 0.069, "r²SCAN+rVV10": 0.074}, {"member": "Mo", "note": "Its own record lists a doubt.", "RPBE": 0.319, "r²SCAN+rVV10": 0.276}, {"member": "Ru", "RPBE": 0.12, "r²SCAN+rVV10": 0.075}, {"member": "Ag", "RPBE": 0.041, "r²SCAN+rVV10": 0.049}, {"member": "Ta", "RPBE": 0.304, "r²SCAN+rVV10": 0.299}, {"member": "Ir", "RPBE": 0.153, "r²SCAN+rVV10": 0.071}, {"member": "Pt", "RPBE": 0.161, "r²SCAN+rVV10": 0.094}, {"member": "Au", "RPBE": 0.084, "r²SCAN+rVV10": 0.114}], "agreement": {"margin": 0.02, "r²SCAN+rVV10 against RPBE": {"on_each_member's_sign": {"agree": 12, "disagree": 0}, "on_each_pair's_order": {"agree": 34, "disagree": 11, "too_close_to_tell": 21}, "mean_difference": -0.0259, "mean_absolute_difference_as_percent_of_the_mean_size": 35.7, "mean_absolute_difference_in_changes_between_members_as_percent_of_their_mean_size": 65.1}}}, {"quantity": "adsorption energy, in eV", "methods_and_checks": ["Plane-wave PAW in the DFT code. Sites and paths were searched on a learned potential that was corrected to each member's first method, and were converged in every semilocal one, while any hybrid's values are single points. An adsorption energy is from the clean slab and the free atom, and is negative where the atom binds. Against 26 measured adsorption energies of metal atoms, nearly all on metals, r²SCAN+rVV10's median error is 26% (0.53 eV; always guessing the measured median gives 15%), and it binds too strongly in 21. That misses our mark of 10%."], "members": [{"member": "Al", "note": "Its own record lists a doubt.", "RPBE": -3.175, "r²SCAN+rVV10": -3.912}, {"member": "Ti", "RPBE": -4.809, "r²SCAN+rVV10": -4.915}, {"member": "Co", "RPBE": -3.436, "r²SCAN+rVV10": -3.961}, {"member": "Ni", "RPBE": -3.329, "r²SCAN+rVV10": -3.788}, {"member": "Cu", "RPBE": -2.539, "r²SCAN+rVV10": -3.339}, {"member": "Mo", "note": "Its own record lists a doubt.", "RPBE": -3.482, "r²SCAN+rVV10": -3.308}, {"member": "Ru", "RPBE": -4.238, "r²SCAN+rVV10": -4.963}, {"member": "Ag", "RPBE": -1.968, "r²SCAN+rVV10": -2.788}, {"member": "Ta", "RPBE": -6.068, "r²SCAN+rVV10": -6.51}, {"member": "Ir", "RPBE": -5.106, "r²SCAN+rVV10": -5.972}, {"member": "Pt", "RPBE": -4.508, "r²SCAN+rVV10": -5.483}, {"member": "Au", "RPBE": -2.647, "r²SCAN+rVV10": -3.625}], "agreement": {"margin": 0.02, "r²SCAN+rVV10 against RPBE": {"on_each_member's_sign": {"agree": 12, "disagree": 0}, "on_each_pair's_order": {"agree": 58, "disagree": 8}, "mean_difference": -0.605, "mean_absolute_difference_as_percent_of_the_mean_size": 16.8, "mean_absolute_difference_in_changes_between_members_as_percent_of_their_mean_size": 28.1}}}]}